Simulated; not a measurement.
{"formula": "Na3LiPa2Te6", "space_group": "C2/m", "property": "relaxed structure and formation energy", "method": {"name": "r²SCAN+rVV10", "program": "dft", "known_error": "On compounds of Pa to Cm in our tests, with or without rVV10, it missed over 50 measured formation enthalpies by 0.07 to 0.08 eV per atom and 147 volumes by 2.2% on average. Its competing phases and elements may have used any of our builds. Put on one zero, their energies agreed within 0.13 meV per atom in nine of ten, but about one magnetic run in fifty ended in another state."}, "notes": ["A learned potential took the relaxation's first steps, and DFT finished it. No distortion of lower symmetry was looked for, except any that an order of spins or orbitals brings, so the crystal may be unstable against one.", "The hull is built from a list of measured and predicted phases of these elements, in the same method. Most of those were relaxed by a learned potential and then loosely by DFT, which in a few left the potential's cell as it was.", "In our tests the cohesive energies of Th to Cm missed by up to 1 eV per atom.", "A label such as Na1 counts that element's sites, in the structure's order.", "The formation energy is relative to bcc Na, bcc Li, tetragonal Pa and trigonal Te.", "Our list of phases has no other structure of this formula, so none was compared.", "Few compounds of Pa have been made, so a missing competing phase is likelier than usual.", "A partly filled 5f shell has several states in r²SCAN, and a calculation can end in one that is up to 0.1 eV per atom above the lowest, with another gap and another ranking of the magnetic orders.", "The moments on protactinium are the spins alone, without the orbital moment, which opposes the spin and is usually as large or larger. The real moments on protactinium, and their order, may be quite different, or they may vanish.", "Protactinium has no stable isotope, so this crystal is radioactive.", "With moments on an open 5f shell, the gap in r²SCAN+rVV10 was typically one to two thirds of HSE06's in our tests, both without spin–orbit coupling, which may narrow them.", "r²SCAN+rVV10 can choose the wrong magnetic order, or give one to a crystal that really has none."], "structure": {"cell": {"a": 7.703, "b": 13.336, "c": 7.792, "beta": 109.26}, "sites": [["Na", "2a", 0, 0, 0], ["Na", "4g", 0, 0.3338, 0], ["Li", "2d", 0, 0.5, 0.5], ["Pa", "4h", 0, 0.1668, 0.5], ["Te", "4i", 0.242, 0, 0.7367], ["Te", "8j", 0.2466, 0.3319, 0.7351]], "relaxed_in": "r²SCAN+rVV10", "before_relaxation": {"source": "a calculated one from the Alexandria database", "space_group": "C2/m", "cell": {"a": 7.666, "b": 13.272, "c": 7.948, "beta": 108.75}, "sites": [["Na", "2a", 0, 0, 0], ["Na", "4g", 0, 0.3337, 0], ["Li", "2d", 0, 0.5, 0.5], ["Pa", "4h", 0, 0.1666, 0.5], ["Te", "4i", 0.2407, 0, 0.732], ["Te", "8j", 0.2451, 0.3318, 0.7308]]}}, "values": {"formation_energy_eV_per_atom": -1.147, "energy_above_hull_meV_per_atom": 4, "cohesive_energy_eV_per_atom": 3.96, "band_gap_eV": 0.87, "gap_is_direct": true, "least_direct_gap_eV": 0.87, "density_g_per_cm3": 5.73, "volume_Å3_per_atom": 31.48, "magnetic_order": "antiferromagnetic", "kind_of_order_is_decided_in_this_method": true, "net_moment_μB_per_formula_unit": 0.0, "dimensions_of_bonding": 3, "is_polar": false, "nearest_neighbours_Å": {"Pa–Te": 3.08, "Li–Te": 3.11, "Na–Te": 3.19}, "neighbours": {"Na1": "6 Te (2 at 3.19 and 4 at 3.23 Å) [NaTe₆ octahedron, angles 87 to 93°]", "Na2": "6 Te (2 at 3.21, 2 at 3.22 and 2 at 3.23 Å) [NaTe₆ octahedron, angles 87 to 93°]", "Li": "6 Te (4 at 3.11 and 2 at 3.13 Å) [LiTe₆ octahedron]", "Pa": "6 Te (2 at 3.08 and 4 at 3.09 Å) [PaTe₆ octahedron]", "Te1": "2 Pa at 3.09 Å, 1 Li at 3.13 Å and 3 Na (1 at 3.19 and 2 at 3.22 Å)", "Te2": "2 Pa at 3.08 and 3.09 Å, 1 Li at 3.11 Å and 3 Na (1 at 3.21 and 2 at 3.23 Å)"}, "lowest_mixture_of_other_formulas": [{"formula": "Na2PaTe3", "space_group": "C2/m", "share_of_atoms": 0.75, "formation_energy_eV_per_atom": -1.164, "structure_is_from": "Alexandria"}, {"formula": "Li2Te", "space_group": "Fm-3m", "share_of_atoms": 0.125, "formation_energy_eV_per_atom": -1.178, "structure_is_from": "the Materials Project"}, {"formula": "PaTe2", "space_group": "Immm", "share_of_atoms": 0.125, "formation_energy_eV_per_atom": -1.044, "structure_is_by_analogy": true}], "energy_above_that_mixture_meV_per_atom": 4}, "notes_on_the_results": {"notes": ["Through its 6 Te, each Na shares edges with 6 Na, 2 Li and 4 Pa, and corners with 2 Li and 4 Pa. Through its 6 Te, Li shares edges with 6 Na and 6 Pa, and corners with 6 Na. Through its 6 Te, Pa shares edges with 6 Na, 3 Li and 3 Pa, and corners with 6 Na.", "The band gap is direct, at the zone-boundary point k = (0.5, 0.5, −0.5). The valence bands are as high at the zone-boundary point k = (0, 1, 0), to within 0.01 eV. Spin–orbit coupling, which is left out, splits the 5f bands of protactinium, and may change the band gap markedly. Here k is in the reciprocal axes of the conventional cell.", "Its bands and formation energy have no values with spin–orbit coupling, since the further runs for that didn't find the crystal's gap again, even without the coupling. In r²SCAN+rVV10 their gaps are 0.66 eV with it and 0.69 eV without it, on their own k-mesh."]}, "run_times": {"relaxation_and_ground_state": ["The learned potential PET-MAD, first guess at the structure, which DFT may not use (12 atoms): 7 s on 4 vCPUs (AMD EPYC).", "r²SCAN+rVV10 single point, 2 runs (12 atoms): 19 s (60 k-points, light settings) and 29 s (3×3×3 k-mesh, spin-polarised) on 4 vCPUs (Intel Xeon).", "r²SCAN+rVV10 single point, 14 runs (spin-polarised): from 9 s (24 atoms, 30 k-points, light settings) to 39 s (12 atoms, 108 k-points) on 16 vCPUs, summing to 5.0 min.", "r²SCAN+rVV10 relaxation, 4 runs (12 atoms, spin-polarised): from 21 s (60 k-points, 5 steps) to 61 s (108 k-points, 5 steps) on 16 vCPUs, summing to 2.8 min.", "r²SCAN+rVV10 single point with band energies, 3 runs (12 atoms, spin-polarised): from 34 s to 64 s (both of those: 108 k-points, bands at 96 k-points) on 16 vCPUs, summing to 2.4 min.", "r²SCAN+rVV10 single point with band energies, 2 runs (12 atoms, 108 k-points, spin-polarised): 2.0 min (bands at 96 k-points) and 3.4 min (bands at 43 k-points) on 16 vCPUs.", "r²SCAN+rVV10+SOC single point with band energies, 2 runs (12 atoms, 32 k-points): 42 s (with a search for the band edges over many further k-points) and 62 s (bands at 11 k-points) on 16 vCPUs (Intel Xeon).", "Together these used 4.7 vCPU-hours."]}}